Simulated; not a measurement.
{"conductor": "NiSi2 (fluorite)", "boundary": "Σ3 (22-1)/(001)[1-10] asymmetric tilt boundary", "disorientation_deg": 60.0, "series": ["The resistance of grain boundaries in NiSi2 (fluorite): the misorientation of the (111) twin, on other planes through [1-10]", "The resistance of the Σ3 (22-1)/(001)[1-10] asymmetric tilt boundary in cubic conductors"], "method": "Landauer transmission at zero bias between two semi-infinite perfect crystals, from plane-wave PAW DFT in our DFT code, in r²SCAN, PBEsol and LAK (the meta-GGA of Lebeda, Aschebrock and Kümmel), all on one structure. The junction's potential comes from a slab of 170 atoms, with about 15 Å or more of each crystal, k-points that span 38 Å or more, a Gaussian smearing of 0.1 eV and no search for lower electronic states. The program then solved that slab again with Fermi–Dirac occupations at 300 K, on k-points that it chose for an error of 1% in the resistance (250 inequivalent ones in r²SCAN, where the table of runs counts the first run's). Each crystal's potential comes from a bulk run of its own. The plane waves fade out smoothly around 480 eV in r²SCAN, 360 eV in PBEsol and 570 eV in LAK. The conductance per area, G, is averaged over the electrons' energies at 300 K, with the atoms at rest, and is summed over 735 inequivalent k-points in r²SCAN, which the program refined. With G₁ and G₂ the perfect crystals' ballistic conductances, the specific resistance is 1/G − (1/G₁ + 1/G₂)/2, a formula that takes the arriving electrons' directions to be randomised. 1 fΩ m² is 10⁻¹⁵ Ω m².", "structure_found_by": "The clean boundary is flat, ordered and at 0 K. 928 trials on interatomic potentials, ranked by the learned potential PET-MAD, proposed its forms, at the crystal's own composition. r²SCAN relaxed the best in a periodic bicrystal, whose boundaries are about 15 Å apart, and this is the lowest that ended soundly, or the simplest that ties with it. It was then set between two perfect crystals at r²SCAN's lattice, which were held at the offset of that bicrystal's grains, and r²SCAN relaxed the 22 Å between them again, in a slab with about 7 Å or more of each.", "tests": "On 15 ordered grain boundaries in 11 conductors, 25 Å of each crystal in the slab changed the resistance by at most 0.5%. Relaxing a region about 10 Å thicker around each of those boundaries changed its resistance by at most 2%. As a second code, SIESTA with TBtrans repeated 200 of our smaller ordered boundaries in PBEsol, on the same structures and by the same formula. Of those, 95 had a guest, and 183 were drawn at random. It gave no result on 2 more. Our DFT code's whole resistance differed from SIESTA's by a median 1.3%, and by at most 20%.", "lab_check": "We found no usable measurement of the resistance of a boundary or fault in such a compound. On elemental metals' clean boundaries this method missed its lab check, as in earlier studies, since real polycrystals resisted up to several times as much.", "doubts": ["Some of these results are doubtful; see the notes after them."], "results": {"r²SCAN": {"specific_resistance_fOhm_m2": 3.07, "conductance_per_fOhm_m2": 0.2024, "perfect_crystal's_ballistic_conductance_per_fOhm_m2": {"lower grain": 0.563, "upper grain": 0.509}, "percent_of_channels_reflected": {"lower grain": 64.1, "upper grain": 60.2}, "percent_that_must_reflect_for_want_of_a_channel_at_the_same_wavevector_of_this_cell": {"lower grain": 20.0, "upper grain": 11.0}, "program's_estimate_of_the_k_sum's_error_in_the_conductance_percent": 0.7}, "PBEsol": {"specific_resistance_fOhm_m2": 2.54, "conductance_per_fOhm_m2": 0.2331, "perfect_crystal's_ballistic_conductance_per_fOhm_m2": {"lower grain": 0.602, "upper grain": 0.543}, "percent_of_channels_reflected": {"lower grain": 61.3, "upper grain": 57.1}, "percent_that_must_reflect_for_want_of_a_channel_at_the_same_wavevector_of_this_cell": {"lower grain": 19.0, "upper grain": 10.0}, "program's_estimate_of_the_k_sum's_error_in_the_conductance_percent": 0.7}, "LAK": {"specific_resistance_fOhm_m2": 3.49, "conductance_per_fOhm_m2": 0.1844, "perfect_crystal's_ballistic_conductance_per_fOhm_m2": {"lower grain": 0.543, "upper grain": 0.492}, "percent_of_channels_reflected": {"lower grain": 66.0, "upper grain": 62.5}, "percent_that_must_reflect_for_want_of_a_channel_at_the_same_wavevector_of_this_cell": {"lower grain": 20.0, "upper grain": 12.0}, "program's_estimate_of_the_k_sum's_error_in_the_conductance_percent": 0.7}}, "range_across_methods_as_percent_of_their_mean": 31.2, "resistivity_that_one_such_boundary_across_a_line_every_10_nm_would_add_uOhm_cm": {"r²SCAN": 30.7, "PBEsol": 25.4, "LAK": 34.9}, "copper_calculated_likewise": {"boundary": "Σ5 (210)[001] symmetric tilt boundary", "specific_resistance_fOhm_m2": {"r²SCAN": 0.142, "PBEsol": 0.14, "LAK": 0.146}, "this_boundary's_over_that": {"r²SCAN": 22, "PBEsol": 18, "LAK": 24}}, "the_boundary": {"about": "In r²SCAN, for the clean boundary in the periodic bicrystal. A bond joins unlike atoms within 2.92 Å. An atom is disturbed if its neighbours lie, as a root mean square, over a tenth of the shortest bond from their places in either grain.", "lattice_constants_A": [5.386, 5.386, 5.386], "energy_J_m2": 0.653, "excess_volume_A3_per_A2": 0.25, "repeat's_area_A2": 43.5, "the_boundary's_plane_is": "no mirror or glide plane", "disturbed_atoms_per_nm2": 48.3, "net_bonds_missing_per_nm2": 6.9, "shortest_distances_A": {"bicrystal": {"Ni–Ni": 2.43, "Ni–Si": 2.23, "Si–Si": 2.36}, "bulk": {"Ni–Ni": 3.81, "Ni–Si": 2.33, "Si–Si": 2.69}}}, "its_electrons": {"method": "r²SCAN", "percent_reflected_at_0.15_eV_below_the_Fermi_level_at_it_and_0.15_eV_above": [62, 62, 61], "least_and_most_Bader_charge_e": {"between_the_crystals": {"Si": [0.22, 0.57], "Ni": [-1.05, -0.7]}, "in_the_lower_crystal": {"Si": 0.49, "Ni": -0.99}}}, "structure": {"repeat_in_the_plane_A": [[3.8085, 0.0, 0.0], [0.0, 11.4256, 0.0]], "lower_crystal": {"fills_the_heights_below_A": 3.532, "vectors_A": [[-3.8085, 0.0, 0.0], [0.0, -11.4256, 0.0], [1.9043, -3.1738, 0.8977]], "atoms_A": [["Ni", 1.904, 5.713, 6.899], ["Si", 1.904, 3.809, 8.245], ["Si", 1.904, 0.0, 10.938]]}, "atoms_between_A": [["Si", 1.904, 2.543, 3.752], ["Si", 0.0, 8.253, 3.748], ["Ni", 0.0, 3.808, 4.217], ["Si", 0.0, 10.8, 4.65], ["Si", 1.904, 5.074, 4.649], ["Ni", 1.904, 0.646, 5.106], ["Si", 1.904, 7.61, 5.552], ["Si", 0.0, 1.909, 5.574], ["Ni", 0.0, 8.891, 5.986], ["Si", 0.0, 4.424, 6.467], ["Si", 1.904, 10.163, 6.44], ["Ni", 1.904, 5.694, 6.887], ["Si", 0.0, 6.967, 7.305], ["Si", 1.904, 1.277, 7.359], ["Ni", 0.0, 2.53, 7.843], ["Si", 0.0, 9.53, 8.23], ["Si", 1.904, 3.801, 8.267], ["Ni", 1.904, 10.798, 8.682], ["Si", 1.904, 6.327, 9.131], ["Si", 0.0, 0.635, 9.198], ["Ni", 0.0, 7.6, 9.508], ["Si", 1.904, 8.86, 9.997], ["Si", 0.0, 3.165, 10.117], ["Ni", 1.904, 4.443, 10.494], ["Si", 0.0, 5.733, 10.92], ["Si", 1.904, 0.052, 10.93], ["Ni", 0.0, 1.27, 11.465], ["Si", 0.0, 8.272, 11.768], ["Si", 1.904, 2.538, 11.933], ["Ni", 1.904, 9.557, 12.136], ["Si", 1.904, 5.104, 12.748], ["Si", 0.0, 10.796, 12.827], ["Ni", 0.0, 6.411, 13.068], ["Si", 0.0, 1.812, 13.903], ["Si", 1.904, 7.568, 14.005], ["Ni", 1.904, 3.205, 14.099], ["Si", 1.904, 9.956, 14.336], ["Si", 0.0, 4.499, 14.428], ["Ni", 0.0, 11.011, 15.194], ["Ni", 0.0, 7.014, 15.418], ["Si", 1.904, 3.192, 16.429], ["Si", 0.0, 8.999, 16.54], ["Si", 0.0, 1.455, 16.592], ["Si", 1.904, 10.893, 16.61], ["Si", 1.904, 7.014, 16.651], ["Si", 0.0, 5.125, 16.707], ["Ni", 1.904, 8.975, 17.956], ["Ni", 1.904, 5.024, 17.985], ["Ni", 1.904, 1.323, 17.981], ["Si", 1.904, 7.02, 19.25], ["Si", 0.0, 8.947, 19.272], ["Si", 0.0, 1.311, 19.289], ["Si", 0.0, 5.065, 19.325], ["Si", 1.904, 10.844, 19.316], ["Si", 1.904, 3.181, 19.346], ["Ni", 0.0, 7.013, 20.606], ["Ni", 0.0, 10.837, 20.659], ["Ni", 0.0, 3.186, 20.702], ["Si", 1.904, 7.015, 21.964], ["Si", 0.0, 8.912, 21.967], ["Si", 0.0, 5.121, 21.988], ["Si", 1.904, 3.195, 22.01], ["Si", 1.904, 10.828, 21.995], ["Si", 0.0, 1.291, 22.019], ["Ni", 1.904, 5.12, 23.327], ["Ni", 1.904, 8.912, 23.316], ["Ni", 1.904, 1.294, 23.354], ["Si", 0.0, 1.298, 24.683], ["Si", 0.0, 5.113, 24.671], ["Si", 0.0, 8.915, 24.665], ["Si", 1.904, 3.21, 24.672], ["Si", 1.904, 7.018, 24.671], ["Si", 1.904, 10.811, 24.676]], "upper_crystal": {"fills_the_heights_above_A": 25.322, "vectors_A": [[3.8085, 0.0, 0.0], [0.0, 3.8085, 0.0], [-1.9043, -1.9043, 2.693]], "atoms_A": [["Ni", 0.0, 7.013, 20.61], ["Si", 0.0, 5.109, 21.956], ["Si", 0.0, 1.301, 24.649]]}}, "notes_on_the_results": {"doubts": ["In the transmission's longer slab r²SCAN leaves a force of 0.12 eV/Å on a relaxed atom."]}, "run_times": ["r²SCAN relaxation between two leads, in our DFT code (118 atoms): 11 s on one H200.", "r²SCAN transmission in our DFT code (170 atoms): 455 s on one H200.", "PBEsol transmission in our DFT code (170 atoms): 269 s on one H200.", "LAK transmission in our DFT code (170 atoms): 585 s on one H200."]}